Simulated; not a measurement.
{"formula": "Ca2LaMn2O7", "space_group": "I4/mmm", "property": "band gap", "method": {"name": "HSE06, without phonons or spin–orbit coupling", "program": "dft", "known_error": "In our tests HSE06 and r²SCAN disagreed on which magnets are half-metals, as on Co₂MnSi and Co₂FeSi, and we have no test of one spin's gap against measurement."}, "notes": ["HSE06 exaggerates a metal's splitting of the spins, and can make a half-metal of one that really has no such gap, or no moments.", "The calculation keeps the crystal's symmetry, so it could miss a gap that needs orbitals or charges to order, or atoms to pair.", "The remaining notes are on the crystal's structure and ground state.", "r²SCAN+U can choose the wrong magnetic order, or give one to a crystal that really has none."], "caution": "The crystal's structure or ground state is in some doubt; see the notes after the results.", "values": {"band_gap_eV": 0.0, "gap_of_one_spin_eV": 4.07, "sizes_of_the_largest_moments_within_atomic_spheres_μB": {"Mn": 3}}, "structure": {"cell": {"a": 3.83, "c": 19.325}, "sites": [["Ca", "4e", 0, 0, 0.1851], ["La", "2a", 0, 0, 0], ["Mn", "4e", 0, 0, 0.3975], ["O", "2b", 0, 0, 0.5], ["O", "4e", 0, 0, 0.3007], ["O", "8g", 0, 0.5, 0.097]], "relaxed_in": "r²SCAN+U (U = 1.7 eV on Mn)", "starting_structure": "a calculated one from the Alexandria database"}, "ground_state": {"method": "r²SCAN+U", "program": "dft", "energy_above_hull_meV_per_atom": 13, "band_gap_eV": 0.0, "magnetic_order": "ferromagnetic", "kind_of_order_is_decided_in_this_method": false}, "notes_on_the_results": {"notes": ["It is a half-metal in HSE06: the minority spin has a gap of 4.07 eV, with the Fermi level about 2.5 eV above the gap's lower edge.", "In r²SCAN+U it is a half-metal too.", "The remaining notes are on the crystal's structure and ground state.", "Another structure of this formula, one from OQMD in space group Cmcm, lies 10 meV per atom below the crystal.", "The magnetic order is undecided, since the lowest states are too close to rank with confidence.", "The Mn ions lie on a symmetry axis and, by a rough count from the net moment, may have their d level partly filled, and no run started from a Jahn–Teller distortion that alternates from ion to ion. So r²SCAN+U could have missed a gap that needs such a distortion, or an order of the orbitals or charges.", "The crystal comes out as a metal with its U, which suits insulators: a U favours moments, and an order of charges or orbitals that would open a gap can be missed."]}, "run_times": {"this_property": ["HSE06 single point with band energies, 2 runs (12 atoms, 147 k-points, bands at 7 k-points, spin-polarised): 48 to 61 s each on 16 vCPUs (AMD EPYC).", "PBEsol+U single point, 2 runs (12 atoms, 25 k-points, spin-polarised): 6 to 7 s each on 4 vCPUs (AMD EPYC).", "PBEsol+U search for the lowest filling of the orbitals (12 atoms, 25 k-points, spin-polarised, light settings): 24 s on 4 vCPUs (AMD EPYC).", "Together these used 32 vCPU-minutes."]}}